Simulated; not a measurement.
{"formula": "La2Ti3O9", "space_group": "P-1", "property": "orbital make-up of the electronic states", "method": {"name": "r²SCAN, with Löwdin's projections of the states", "program": "our DFT code", "known_error": "In our tests on 61 crystals, our DFT code and VASP agreed within 0.05 eV on a centre and 1 point on a share nine times in ten, but another choice of orbitals often changes a share by 10 to 60% of itself, and typically moves a centre by 0.1 eV, or by 0.3 for an early metal's d and 0.7 for a metal's p."}, "notes": ["Our DFT code projects the states on free atoms' orbitals, made orthogonal by Löwdin's method, and our own script averages over energy, so counts and shares are approximate.", "A shell's centre is the mean energy of the middle 80% of its filled states, over all its element's atoms, and its marks are the means around their 10% and 90% points. Its count includes its share of the bonds, so a formally empty shell has one too.", "What a shell has below the lowest energy that is counted, as in the 2s bands of N, O and F, is left out, so its count can be short.", "Energies are from the valence-band top, and states are counted down to −12 eV. A shell may have gaps between its marks, so its centre is a mean and needn't be a level. Weight in a distant band can pull a mark far out, and the centre too.", "The shares of the highest filled and the lowest empty state are means over any states that are degenerate with them. Those within 0.3 eV can differ, since a flatter band nearby can outweigh that state.", "The rest of the states lies in shells that aren't named, such as most elements' outer s, or in no orbital, as between the atoms. Most metals' empty p shells aren't projected on, so their neighbours' counts and shares take in part of that weight.", "The d shell of La is wide enough to take in part of the neighbours' states, so its weight in the filled states can be too high.", "The f shell of La is empty in the free atom, so its count is mixed in from other states, and its weight in the filled states depends much on the projection.", "The remaining notes are on the crystal's structure and ground state.", "In a wide-gap oxide of Ti, V, Nb, Ta, Mo or W, the gap in r²SCAN is typically 0 to 15% below the measured edge of absorption, by our tests."], "caution": "The crystal's structure or ground state is in some doubt; see the notes after the results.", "values": {"filled_shells": {"La 5d": {"electrons_per_atom": 1.1, "centre_eV": -2.29, "lower_mark_eV": -3.5, "upper_mark_eV": -0.8}, "La 4f": {"electrons_per_atom": 0.2, "centre_eV": -1.3, "lower_mark_eV": -2.7, "upper_mark_eV": -0.3}, "Ti 3d": {"electrons_per_atom": 2.0, "centre_eV": -2.75, "lower_mark_eV": -4.0, "upper_mark_eV": -1.2}, "O 2p": {"electrons_per_atom": 4.8, "centre_eV": -1.88, "lower_mark_eV": -3.6, "upper_mark_eV": -0.4}}, "shares_within_0.3_eV_of_the_valence_band_top_percent": {"O 2p": 93, "Ti 3d": 2, "La 5d": 1, "La 4f": 1, "the rest": 3}, "shares_within_0.3_eV_of_the_conduction_band_bottom_percent": {"Ti 3d": 81, "O 2p": 14, "La 5d": 1, "La 4f": 1, "the rest": 3}, "shares_of_the_highest_filled_state_percent": {"O 2p": 93, "Ti 3d": 2, "La 4f": 2, "La 5d": 1, "the rest": 2}, "shares_of_the_lowest_empty_state_percent": {"Ti 3d": 81, "O 2p": 13, "La 5d": 2, "La 4f": 1, "the rest": 3}}, "structure": {"cell": {"a": 5.839, "b": 7.977, "c": 8.857, "alpha": 108.43, "beta": 107.51, "gamma": 90.93}, "sites": [["La", "2i", 0.1205, 0.1925, 0.2148], ["La", "2i", 0.1936, 0.8172, 0.4193], ["Ti", "2i", 0.2378, 0.5217, 0.0058], ["Ti", "2i", 0.3432, 0.4946, 0.6567], ["Ti", "2i", 0.4239, 0.078, 0.8504], ["O", "2i", -0.0051, 0.3297, 0.9444], ["O", "2i", 0.119, 0.0054, 0.6908], ["O", "2i", 0.1448, 0.3072, 0.4989], ["O", "2i", 0.1576, 0.5658, 0.7954], ["O", "2i", 0.2861, 0.996, 0.0019], ["O", "2i", 0.3454, 0.5406, 0.2394], ["O", "2i", 0.4218, 0.9757, 0.3115], ["O", "2i", 0.4223, 0.6769, 0.6015], ["O", "2i", 0.4448, 0.3242, 0.9322]], "relaxed_in": "r²SCAN", "starting_structure": "a calculated one from the Alexandria database"}, "ground_state": {"method": "r²SCAN", "program": "our DFT code", "energy_above_hull_meV_per_atom": 46, "magnetic_order": "none"}, "notes_on_the_results": {"notes": ["The remaining notes are on the crystal's structure and ground state.", "Another structure of this formula, one from the Materials Project in space group C2, lies 16 meV per atom below the crystal."]}, "run_times": {"this_property": ["Our DFT code, r²SCAN single point with density of states (28 atoms, 80 k-points, 560-point k-mesh for the density of states): 1.7 min on 16 vCPUs (AMD EPYC)."]}}